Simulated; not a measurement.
{"formula": "Li2Se", "space_group": "Fm-3m", "property": "Bader charges", "method": {"name": "r²SCAN, with Bader's analysis of the density", "program": "our DFT code", "known_error": "In our tests on over 100 crystals, our DFT code's and VASP's mean charges of an element differed by 0.01 e in the median, and by about 0.3 e at most, in perchlorates, where our DFT code's match a calculation with all the electrons."}, "notes": ["A Bader charge is not an oxidation state: in a salt it's usually smaller, and in an alloy it also counts how the atoms share the space.", "Our own script averages the atoms' charges, and gives any maximum of the density on a bond between two like atoms of a non-metal or metalloid to those atoms.", "The remaining notes are on the crystal's structure and ground state.", "The gap in r²SCAN is typically 20 to 30% too narrow, by our tests."], "caution": "The crystal's structure or ground state is in some doubt; see the notes after the results.", "structure": {"cell": {"a": 5.985}, "sites": [["Li", "8c", 0.25, 0.25, 0.25], ["Se", "4a", 0, 0, 0]], "relaxed_in": "r²SCAN", "starting_structure": "a measured one from the Crystallography Open Database"}, "values": {"mean_charges_e": {"Li": 0.88, "Se": -1.76}, "mean_basin_volumes_Å3": {"Li": 3.8, "Se": 46.1}}, "ground_state": {"method": "r²SCAN", "program": "our DFT code", "energy_above_hull_meV_per_atom": 0, "magnetic_order": "none"}, "notes_on_the_results": {"notes": ["The remaining notes are on the crystal's structure and ground state.", "Learned potentials relaxed some other structures of this formula and put them higher, and DFT didn't calculate them, so one may still be lower."]}, "run_times": {"this_property": ["Our DFT code, r²SCAN single point with Bader charges (3 atoms, 9×9×9 k-mesh): 2 s on 4 vCPUs (AMD EPYC)."]}}